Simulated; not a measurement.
{"formula": "La2Mo2O7", "space_group": "Pnnm", "property": "surface energy and work function", "of": {"face": "(1 0 0)", "terminations": ["La, with O at 0.41 Å beneath it as cut", "O, with O at 0.75 Å beneath it as cut"]}, "method": {"name": "r²SCAN on a slab", "program": "dft", "known_error": "In our r²SCAN tests on four faces of Fe and Ni, work functions were 0.25 to 1.0 eV too low, and Fe's mean surface energy matched measurement; other magnets' are untested."}, "notes": ["The slab was started in the crystal's magnetic order, and no other was tried at the face.", "The surface stress is rough: in our test on one face of a metal, it went from 0.8 to 1.9 N/m with the mesh and the thickness.", "The cut isn't flat, but goes round some atoms.", "The cut breaks 23.1 La–O (2.51 to 3.04 Å), 6.3 Mo–O (2.01 to 2.05 Å) and 2.1 Mo–Mo (2.47 Å) bonds per nm², for the two new faces together.", "The slab's two sides differ, so its energy and stress are their means, and any pair of numbers is in the order of the terminations.", "The slab's atoms weren't shaken in DFT, so any distortion that orders the orbitals at the face may have been missed. In our tests with a U on six faces whose ions have a choice of orbitals, shaking lowered two surface energies, by 12 and 23%.", "The slab is bare and stoichiometric. A learned potential (PET-OMat) chose its cut and starting positions, from which r²SCAN relaxed it, with its middle held. A reconstruction may have been missed, and no other thickness was tried.", "The remaining notes are on the crystal's structure and ground state.", "Without a U, r²SCAN can turn an insulating oxide or halide with moments into a metal.", "r²SCAN can give a metal moments that are too large, or that the real one lacks, and can choose the wrong order."], "caution": "Some of these results are doubtful; see the notes after them.", "values": {"mean_surface_energy_J_per_m2": 1.91, "work_function_eV": [3.17, 4.75], "mean_tensile_surface_stress_averaged_over_directions_N_per_m": 0.0, "outer_atoms_move_out_from_slab_middle_A": [{"La": -0.49}, {"O": -0.4}]}, "structure": {"cell": {"a": 6.026, "b": 12.251, "c": 3.891}, "sites": [["La", "4g", 0.4087, 0.3425, 0], ["Mo", "4g", 0.3188, 0.0472, 0], ["O", "2a", 0, 0, 0], ["O", "4g", 0.1599, 0.1982, 0], ["O", "4g", 0.2051, 0.5482, 0], ["O", "4g", 0.3755, 0.8823, 0]], "relaxed_in": "r²SCAN", "starting_structure": "a measured one from the Crystallography Open Database", "slab": {"atoms": 44, "thickness_A": 12.1, "surface_cell": {"a": 3.89, "b": 12.25, "gamma": 90.0}}}, "ground_state": {"method": "r²SCAN", "program": "dft", "energy_above_hull_meV_per_atom": 9, "magnetic_order": "antiferromagnetic"}, "notes_on_the_results": {"notes": ["In r²SCAN+U (U = 2.7 eV on Mo) the crystal has a gap of 1.20 eV. Here it's relaxed and cut without the U, since our slabs can't be started from the orbitals that it fills with one. The slab's d or f electrons may still have settled in other orbitals than the crystal's, which isn't checked directly.", "Another cut of this face gives 1.83 J/m², as the mean of its two sides.", "The remaining notes are on the crystal's structure and ground state.", "Learned potentials relaxed some other structures of this formula and put them higher, and DFT didn't calculate them, so one may still be lower."]}, "run_times": {"this_property": ["The learned potential PET-OMat, first guess at the structure, which DFT may not use (22 atoms): 7 s on 4 vCPUs (AMD EPYC).", "The learned potential PET-OMat, screening and relaxations of candidate slabs, 3 runs (at most 96 atoms): from 66 s (1 face) to 6.8 min (13 faces) on 16 vCPUs (AMD EPYC), summing to 11 min.", "r²SCAN relaxation in a fixed cell, 2 runs (spin-polarised, cell with vacuum): 4.8 min (22 atoms, 60 k-points, 8 steps) and 36 min (66 atoms, 18 k-points, 10 steps) on 16 vCPUs (AMD EPYC).", "r²SCAN relaxation in a fixed cell, 2 runs (44 atoms, 30 k-points, spin-polarised, cell with vacuum): 49 min (14 steps) and 2.7 h (23 steps) on 32 vCPUs.", "r²SCAN single point, 7 runs (spin-polarised): from 79 s (22 atoms, 126 k-points, cell with vacuum) to 16 min (44 atoms, 70 k-points, cell with vacuum) on 16 vCPUs, summing to 50 min.", "r²SCAN relaxation in a fixed cell, with its SCF unconverged, 2 runs (44 atoms, 30 k-points, spin-polarised, cell with vacuum): 11 min and 27 min (4 steps) on 16 vCPUs (AMD EPYC).", "r²SCAN single point with band energies (66 atoms, 45 k-points, bands at 14 k-points, spin-polarised, cell with vacuum): 22 min on 16 vCPUs (AMD EPYC).", "Together these used 156 vCPU-hours.", "These runs were for 4 cuts of its faces together."]}}